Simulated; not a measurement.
{"compound": "Sn(C12H28NP2SeTe)2", "formula": "C24H56N2P4Se2SnTe2", "g_per_mol": 1028.5, "ligands_with_charges_guessed_from_their_bond_lengths": {"C12H28NP2SeTe": "CC(C)P(=[Se])(N=P([Te-])(C(C)C)C(C)C)C(C)C, bound by 1 Se and 1 Te"}, "crystal": "The start is a measured structure (at 173 K, Jamie S. Ritch et al., 2010, doi:10.1021/ic9021728; COD 4314723). As it's used here, it's in P2_1/c and is made of molecules, with 4 C24H56N2P4Se2SnTe2 in a primitive cell.", "method": "Plane-wave PAW DFT in VASP 6.6.1, at 520 eV, without spin–orbit coupling. rev-vdW-DF2 relaxed the crystal, with its cell and in its starting symmetry unless a mode at Γ proved clearly unstable, and the free molecule. r²SCAN-D4, r²SCAN+rVV10 and, in all but the dearest crystals, PBE0-D4 are single points on those structures. The compound is taken to stay this crystal and to evaporate whole: melting, other crystal forms, the loss of a ligand and decomposition weren't calculated, so a value doesn't show that it can be sublimed. Each molecule is in a cube that keeps it over 9 Å from its images, with a dipole correction. The crystal's k-mesh is 2×1×1 for its energies, in a primitive cell of 10.0×15.5×23.9 Å, and repeats over at least 10.5 Å for its relaxation. PBE0's exact exchange is cut off at 7 Å in both phases. No larger or smaller molecule was tried in the vapour. Its vibrations weren't calculated, so it has no vapour pressure, and the crystal's stability is untested.", "known_errors": ["In a check against measurements, rev-vdW-DF2 met our marks for enthalpies and temperatures, but missed our mark for changes between like compounds. They're mostly halides, carbonyls, cyclopentadienyls and β-diketonates, with no amide or alkoxide. Some vibrations, single points and gases' shapes were redone after its first scores.", "On 69 measured crystals the enthalpy's mean error was 13% in rev-vdW-DF2, 13% in r²SCAN-D4, 19% in r²SCAN+rVV10 and 11% in PBE0-D4, with biases of +8%, +3%, +17% and +3%. Part of that is the measurements', as two of one compound differ by 13% on average, in the 39 that have several. In rev-vdW-DF2 the change between 92 like pairs was off by 14 kJ/mol (81% of its mean size), with the right sign in 40 of the 53 changes of 10 kJ/mol or more.", "On 29, the kelvins at which a measured pressure is reached were off by 8%, 12%, 8% and 12%, in that order of methods, and the pressures by a mean 1.0, 1.6, 1.0 and 1.7 powers of ten. For the 16 metal-organics, hypothetical packings included, log10 of the calculated pressure over the measured one averaged +1.2, +1.9, +0.1 and +2.4, and 9 M(acac)3's entropies of sublimation were 12 to 20% too high, which r²SCAN+rVV10's high enthalpies offset.", "Hypothetical packings were off by 24% in 25 enthalpies and 15% in 6 temperatures, in rev-vdW-DF2. The worst temperature, ZrBr4's, was off by -44%.", "A second DFT program, our DFT code, repeated 44 early crystals' static energies on the same structures. It differed by a mean 1.5% in r²SCAN+rVV10, but was always lower in rev-vdW-DF2: by 4 to 7% for compounds with carbon, and by up to 18% for halides.", "In small crystals, 680 eV (six tested) or finer grids (five) moved the static energies by 0.6% at most. Another 3 Å on the least vacuum and the mesh's least repeat (eleven) moved them by up to 0.3%, or 2% in SbI3. A larger cell for the vibrations moved six crystals' entropies by up to 1.6%, and their lowest optical modes by up to 7%, but in 39 whose first cell had forces of over 0.04 eV/Å it moved the entropy by up to 6%, and in 17 of those a low mode by 10 to 58%. ", "For a random 30 early molecules of over 35 atoms, a longer search of the gas's shapes, from another seed, gained at most 0.6 kJ/mol (0.3% of the static energy). "], "spin": {"net_unpaired_electrons": "0", "about": "No other spin of the crystal's own molecule was calculated."}, "sublimation": [{"change": "Sn(C12H28NP2SeTe)2, crystal → Sn(C12H28NP2SeTe)2, gas", "static_energy_kJ_per_mol": {"rev-vdW-DF2": 218.1, "r²SCAN-D4": 189.5, "r²SCAN+rVV10": 218.3, "PBE0-D4": 191.2, "range": "28.8 kJ/mol, 14% of their mean size"}, "enthalpy_at_298_K_kJ_per_mol_guessed_as_2RT_less": {"rev-vdW-DF2": 213.2, "r²SCAN-D4": 184.6, "r²SCAN+rVV10": 213.3, "PBE0-D4": 186.2, "range": "28.7 kJ/mol, 14% of their mean size"}}], "parts_of_the_first_static_energy_kJ_per_mol": {"parting_the_rigid_molecules_in_rev-vdW-DF2": 228.1, "their_relaxing_in_the_gas_in_rev-vdW-DF2": -10.0, "the_D4_term_of_r²SCAN-D4": 134.8, "the_D4_term_of_PBE0-D4": 215.2}, "in_rev-vdW-DF2": {"mean_bonds_Å": {"measured": {"Sn–Se": 3.004, "Sn–Te": 2.885}, "relaxed_crystal": {"Sn–Se": 3.007, "Sn–Te": 2.935}, "gas": {"Sn–Se": 2.988, "Sn–Te": 2.936}}, "crystal": {"density_g_per_cm3": 1.845, "short_contacts_between_molecules_Å": {"C···H": 2.71, "H···H": 2.18, "C···C": 3.38, "Sn···C": 3.98}, "space_group": "P2_1/c", "hall_symbol": "-P 2ybc", "cell_Å_and_degrees": [23.902, 9.966, 15.545, 90.0, 90.224, 90.0], "fractional_sites": "Te 0.7553 0.4834 0.6409; Te 0.7487 0.9135 0.5677; Sn 0.7586 0.7478 0.7234; Se 0.6355 0.7920 0.7139; Se 0.8809 0.6797 0.6956; P 0.5892 0.6004 0.7208; P 0.9180 0.7743 0.5810; P 0.6570 0.4273 0.6011; P 0.8433 0.0146 0.5546; N 0.6059 0.4823 0.6565; N 0.8976 0.9214 0.5526; C 0.5555 0.6101 0.8954; C 0.6519 0.5166 0.8617; C 0.5089 0.7036 0.6082; C 0.4786 0.5139 0.7046; C 0.0226 0.6590 0.6178; C 0.0050 0.8933 0.6741; C 0.8517 0.6430 0.4583; C 0.9515 0.6941 0.4160; C 0.5998 0.1885 0.5685; C 0.6597 0.1984 0.7019; C 0.6527 0.6280 0.4778; C 0.6810 0.4016 0.4230; C 0.8992 0.2366 0.6250; C 0.8508 0.0798 0.7287; C 0.7985 0.2155 0.4471; C 0.8385 0.0106 0.3754; C 0.5912 0.5311 0.8314; C 0.5151 0.6399 0.6973; C 0.9939 0.7938 0.6010; C 0.9122 0.6554 0.4896; C 0.6540 0.2427 0.6080; C 0.6448 0.4765 0.4879; C 0.8488 0.1443 0.6394; C 0.8433 0.1069 0.4515; H 0.5632 0.5731 0.9613; H 0.5105 0.5995 0.8819; H 0.5661 0.7177 0.8945; H 0.6533 0.4638 0.9240; H 0.6714 0.6157 0.8713; H 0.6777 0.4601 0.8153; H 0.5215 0.6323 0.5575; H 0.5343 0.7951 0.6015; H 0.4646 0.7299 0.5970; H 0.4345 0.5390 0.6910; H 0.4798 0.4682 0.7690; H 0.4920 0.4378 0.6575; H 0.0681 0.6740 0.6263; H 0.0166 0.5873 0.5647; H 0.0064 0.6126 0.6771; H 0.0503 0.9113 0.6812; H 0.9893 0.8533 0.7355; H 0.9846 0.9906 0.6618; H 0.8491 0.5632 0.4091; H 0.8372 0.7368 0.4283; H 0.8228 0.6174 0.5107; H 0.9416 0.6331 0.3588; H 0.9958 0.6780 0.4323; H 0.9459 0.8000 0.3973; H 0.5977 0.0790 0.5789; H 0.5969 0.2072 0.4988; H 0.5632 0.2350 0.5995; H 0.6594 0.0879 0.7048; H 0.6242 0.2366 0.7401; H 0.6989 0.2345 0.7314; H 0.6411 0.6573 0.4117; H 0.6970 0.6552 0.4878; H 0.6275 0.6863 0.5238; H 0.6710 0.4379 0.3577; H 0.6747 0.2922 0.4240; H 0.7256 0.4228 0.4349; H 0.9006 0.3141 0.6757; H 0.8971 0.2898 0.5629; H 0.9386 0.1794 0.6277; H 0.8556 0.1591 0.7777; H 0.8862 0.0097 0.7351; H 0.8120 0.0242 0.7429; H 0.8002 0.2667 0.3843; H 0.8028 0.2923 0.4977; H 0.7565 0.1704 0.4524; H 0.8414 0.0670 0.3145; H 0.7976 0.9591 0.3755; H 0.8717 0.9343 0.3761; H 0.5731 0.4297 0.8224; H 0.5027 0.7139 0.7468; H 0.0093 0.8380 0.5401; H 0.9252 0.5581 0.5177; H 0.6905 0.2045 0.5718; H 0.6000 0.4510 0.4782; H 0.8098 0.2032 0.6335; H 0.8855 0.1529 0.4510"}, "gas": {"Sn(C12H28NP2SeTe)2": {"search": "The learned potential OrbMol-v2 relaxed 40 shaken starts, with any groups turned, and no other isomer tried. DFT relaxed the shape that it has in the crystal's start, and the potential's lowest. The first ended lower, by 0.4 kJ/mol.", "ligand_atoms_at_bonding_distance": "Sn has 2 Se and 2 Te", "dipole_D": 2.4, "structure_Å": "Te 1.623 -1.644 -0.463; Te -1.125 2.008 -0.172; Sn -0.710 -0.642 1.016; Se -2.714 -1.015 -1.133; Se 1.698 0.158 2.642; P -2.176 -2.849 -2.222; P 2.263 2.273 2.451; P 0.789 -2.463 -2.655; P -0.341 3.536 1.619; N -0.697 -3.022 -2.807; N 1.128 3.391 2.228; C -4.037 -4.442 -0.824; C -1.677 -4.328 0.080; C -3.035 -1.789 -4.641; C -3.174 -4.301 -4.398; C 4.373 1.925 4.282; C 2.138 2.643 5.215; C 2.952 2.197 -0.245; C 4.240 3.826 1.203; C 1.668 -4.270 -4.601; C 1.669 -5.055 -2.199; C 0.272 0.129 -3.530; C 2.568 -0.781 -4.063; C -1.362 4.663 3.971; C -1.621 2.158 3.681; C -1.856 5.635 0.479; C 0.555 5.406 -0.257; C -2.551 -4.329 -1.176; C -3.309 -2.952 -3.682; C 3.104 2.745 4.032; C 3.557 2.454 1.136; C 1.895 -3.867 -3.139; C 1.084 -1.117 -3.894; C -1.605 3.518 2.979; C -0.436 5.240 0.897; H -4.201 -5.325 -0.185; H -4.676 -4.549 -1.712; H -4.367 -3.551 -0.267; H -1.787 -5.287 0.613; H -1.989 -3.523 0.766; H -0.611 -4.185 -0.153; H -2.013 -1.859 -5.046; H -3.147 -0.817 -4.141; H -3.741 -1.830 -5.486; H -3.828 -4.317 -5.285; H -3.457 -5.151 -3.760; H -2.137 -4.454 -4.737; H 4.838 2.243 5.229; H 5.122 2.047 3.485; H 4.131 0.854 4.362; H 2.634 3.002 6.131; H 1.830 1.597 5.375; H 1.236 3.248 5.053; H 3.745 2.240 -1.010; H 2.196 2.957 -0.497; H 2.472 1.209 -0.306; H 4.934 3.934 0.354; H 4.820 3.968 2.127; H 3.499 4.638 1.138; H 2.308 -5.131 -4.852; H 1.904 -3.461 -5.308; H 0.620 -4.570 -4.757; H 2.356 -5.875 -2.462; H 0.637 -5.427 -2.297; H 1.841 -4.781 -1.148; H 0.329 0.863 -4.350; H 0.674 0.602 -2.619; H -0.788 -0.102 -3.343; H 2.679 0.033 -4.798; H 3.164 -1.635 -4.416; H 2.995 -0.431 -3.109; H -2.074 4.584 4.807; H -1.495 5.654 3.512; H -0.344 4.614 4.387; H -2.359 2.171 4.499; H -0.637 1.910 4.106; H -1.902 1.351 2.987; H -1.847 6.658 0.070; H -2.567 5.617 1.318; H -2.237 4.962 -0.305; H 0.544 6.451 -0.606; H 0.282 4.760 -1.107; H 1.579 5.157 0.052; H -2.248 -5.177 -1.819; H -4.326 -2.843 -3.266; H 3.364 3.808 3.878; H 4.289 1.657 1.357; H 2.925 -3.490 -3.005; H 0.684 -1.548 -4.832; H -2.572 3.663 2.466; H -0.103 5.878 1.738"}}}, "run_times": ["r²SCAN single point on a molecule, to choose its spin, in VASP (91 atoms): 151 s on 32 vCPUs (AMD EPYC).", "rev-vdW-DF2 relaxation of a crystal and its cell in VASP (364 atoms): 5,716 s on 32 vCPUs (AMD EPYC).", "single points on a crystal, up to r²SCAN+rVV10, in VASP (364 atoms): 2,015 s on 32 vCPUs (AMD EPYC).", "single points on a crystal, up to PBE0, in VASP (364 atoms): 10,813 s on 32 vCPUs (AMD EPYC).", "rev-vdW-DF2 single point on a molecule in its crystal's shape, in VASP (91 atoms): 525 s on 32 vCPUs (Intel Xeon).", "a search of a molecule's shapes, with the learned potential OrbMol-v2 (91 atoms): 264 s on 8 vCPUs (AMD EPYC).", "rev-vdW-DF2 relaxation of a molecule in VASP, 2 runs (91 atoms): 1,193 to 1,560 s each on 32 vCPUs (AMD EPYC, Intel Xeon).", "single points on a molecule, up to r²SCAN+rVV10, in VASP (91 atoms): 1,049 s on 32 vCPUs (Intel Xeon).", "single points on a molecule, up to PBE0, in VASP (91 atoms): 3,461 s on 32 vCPUs (AMD EPYC)."]}